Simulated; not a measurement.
{"material": "amorphous As₃₁Ge₉Te₆₀", "family": "selector and phase-change alloys", "design": {"base": "Te", "second": "Ge", "second_percent": 9, "third": "As", "third_percent": 31, "fourth": null, "fourth_percent": 0}, "nominal_atomic_percent": {"As": 31.0, "Ge": 9.0, "Te": 60.0}, "method": "One cell of this glass, which learned potentials quenched from the melt and DFT then relaxed. One cell's values scatter about the glass's. The melts were cooled under a load, which was chosen to bring six trial glasses near their measured densities. So fast a quench leaves more disorder than a real glass has, and the composition may really crystallise or unmix. The cells were relaxed in r²SCAN+rVV10 at one k-point, without spin, first by VASP and then more tightly by our DFT code, which moved this cell's atoms by up to 0.47 Å. The density, the neighbours, the spectrum and HSE06's levels are our DFT code's, of the cells as it left them. The moduli, the formation energy and any dielectric constant are VASP's, of the cells as VASP had left them. A cell counts as relaxed if no force is over 0.15 eV/Å. A learned potential proposes how the ions follow a strain or a field, and directions in which it slides are pinned. That can leave one cell's modulus a fifth too high. The moduli are Voigt's averages, an upper bound. Neighbours are counted within 0.4 Å of the sum of their covalent radii but not across four-membered rings, and their means are over the atoms. The mean bond length averages each kind of bond's median. The formation energy is from the elements' crystals and molecules, whose runs had their own cutoff and k-meshes, with no correction. The electrons' responses are plain r²SCAN's. The spectrum is our DFT code's, of independent electrons on a 2×2×2 mesh, with the empty bands raised by HSE06's shift. Tauc's line is fitted where α is 100,000 to 400,000 per cm. The index is at 1550 nm, from that spectrum alone. The index leaves out the defects' absorption, below the Tauc gap or under 0.25 eV in r²SCAN. From that cut up to the foot of the range of Tauc's fit, or to 0.2 eV above the cut if that is higher, ε₂ is capped by a curve of Tauc's form, (1 − cut/E)², which is scaled to meet the spectrum there, so that ε₂ falls to zero with no step. That shape is a choice. The cut, and the share of ε₂ that the cap keeps, are the whole glass's. A nearly gapless cell's index can be a fifth from the others'. In plain r²SCAN this cell's gap is 0.56 eV at Γ, but 0.42 eV on the spectrum's mesh, so a gap at Γ overstates its band gap.", "check_against_measurements": {"summary": "Against measurements on chalcogenide films and glasses, this method's mean error, and its root-mean-square error in a change, were: density 3% low and 4% (32 cases, and 1 with no value); Young's modulus 14% low and 20% (32 cases); index 7% high and 11% (18 cases); dielectric constant κ 4% high and 24% (8 cases, and 2 with no value); Tauc gap 22% low and 29% (27 cases). Over amorphous materials of all sorts, they were 1% high and 2% for 50 bond lengths, and 1% high and 13% for 53 coordination numbers. Between like materials the Tauc gap did no better than predicting no change. There were too few cases to judge dielectric constant κ. No formation energy or thermal conductivity was compared. The check didn't have the cap on the spectrum, or our DFT code's relaxation, spectra and levels, so the errors with those are untested.", "properties": {"density": {"bar": "met", "least_change_taken_as_resolved": "10%"}, "Young's modulus": {"bar": "missed, with an error in a change of 20%, against a bar of 13% and 44% for predicting no change", "least_change_taken_as_resolved": "22%"}, "refractive index": {"bar": "missed, with an error in a change of 11%, against a bar of 3.5% and 22% for predicting no change", "least_change_taken_as_resolved": "13%"}, "mean bond length": {"bar": "missed, with an error in a change of 2.7% among films, against a bar of 2% and 22% for predicting no change", "least_change_taken_as_resolved": "4%"}, "mean coordination number": {"bar": "missed, with an error in a change of 13% (15% among films), against a bar of 10% and 69% for predicting no change", "least_change_taken_as_resolved": "17%"}}, "failed": {"Tauc gap, between like materials": "an error in a change of 29%, against a bar of 9% and 24% for predicting no change"}}, "atoms_in_the_cell": {"As": 30, "Ge": 9, "Te": 59}, "density_g_per_cm3": 5.409, "youngs_modulus_gpa": null, "mean_coordination": 2.531, "mean_bond_length_angstrom": 2.641, "formation_energy_ev_per_atom": 0.101, "refractive_index": 4.507, "tauc_gap_ev": 0.626, "bulk_modulus_gpa": null, "shear_modulus_gpa": null, "hse06_gap_between_levels_at_gamma_ev": 0.83, "failures": ["It gave no response to a field. As VASP had left it, its electrons didn't converge along every axis, and its response is left out."], "structure_from_the_learned_potential": {"cubic_cell_side_angstrom": 14.674, "positions_angstrom": {"As": [[9.616, 3.79, 6.963], [10.033, 3.16, 0.134], [13.301, 11.213, 12.072], [6.625, 7.025, 13.648], [13.556, 9.624, 3.632], [8.696, 12.099, 7.651], [13.005, 5.78, 0.383], [2.939, 6.372, 9.296], [13.082, 14.606, 0.067], [11.786, 4.289, 13.49], [7.527, 5.222, 7.238], [14.496, 4.771, 7.769], [3.73, 1.76, 2.465], [12.548, 9.463, 10.485], [12.536, 12.282, 0.812], [2.401, 13.945, 4.909], [10.083, 5.493, 3.419], [3.762, 1.297, 4.913], [12.517, 5.544, 6.481], [5.274, 9.072, 10.816], [8.714, 1.692, 7.922], [8.245, 0.396, 5.846], [10.187, 13.542, 6.201], [10.795, 0.335, 8.146], [10.279, 5.753, 12.118], [2.226, 3.714, 2.778], [6.319, 4.545, 13.504], [12.539, 7.683, 7.783], [3.414, 11.082, 7.103], [3.088, 8.501, 0.372]], "Ge": [[0.372, 4.358, 14.516], [2.798, 3.33, 11.725], [6.376, 13.089, 11.942], [10.057, 9.351, 3.925], [2.526, 8.42, 4.193], [8.94, 5.033, 1.308], [9.465, 13.485, 14.452], [1.354, 9.838, 7.867], [0.238, 12.064, 10.382]], "Te": [[9.292, 3.168, 4.373], [11.234, 14.595, 12.871], [0.196, 3.319, 12.144], [12.267, 2.123, 5.816], [7.513, 7.713, 11.306], [2.83, 2.543, 9.249], [0.134, 2.477, 1.693], [11.141, 4.276, 10.045], [2.323, 10.879, 14.167], [2.655, 13.541, 7.513], [4.535, 6.855, 3.826], [4.345, 13.008, 0.947], [13.955, 11.436, 8.008], [2.084, 14.464, 1.739], [12.423, 4.286, 2.549], [6.563, 4.432, 9.601], [6.897, 9.868, 5.528], [10.16, 10.196, 9.586], [1.564, 2.643, 5.587], [7.435, 0.468, 2.686], [14.621, 9.444, 13.499], [5.514, 13.162, 3.475], [1.19, 8.253, 10.04], [3.78, 14.015, 11.884], [14.18, 12.092, 2.829], [0.636, 14.135, 13.325], [8.965, 7.342, 0.165], [10.538, 13.376, 2.161], [7.319, 0.281, 14.607], [9.049, 11.094, 13.475], [5.097, 9.01, 1.92], [1.108, 7.656, 6.26], [2.836, 4.993, 0.388], [13.469, 6.033, 9.883], [6.248, 11.314, 9.824], [1.005, 8.075, 2.071], [8.272, 7.556, 4.566], [2.804, 11.007, 4.464], [10.046, 7.595, 8.577], [6.474, 13.449, 6.951], [11.773, 9.914, 5.778], [11.653, 8.94, 1.899], [13.505, 2.39, 8.273], [4.842, 7.982, 8.451], [2.781, 11.473, 10.371], [14.611, 0.398, 4.826], [9.443, 13.434, 9.85], [6.315, 11.061, 13.781], [6.139, 3.865, 5.479], [14.48, 14.597, 10.714], [13.987, 6.212, 4.404], [5.532, 1.929, 9.145], [6.447, 4.287, 1.44], [8.425, 11.375, 3.703], [3.437, 5.925, 11.885], [4.21, 1.816, 13.305], [3.711, 5.007, 6.153], [11.824, 8.004, 12.561], [8.518, 3.32, 12.625]]}}, "structure_relaxed_by_dft": {"cubic_cell_side_angstrom": 14.739, "positions_angstrom": {"As": [[9.726, 3.807, 7.008], [10.045, 3.183, 0.136], [13.178, 11.209, 12.192], [6.592, 7.04, 13.615], [13.581, 9.616, 3.63], [8.831, 12.16, 7.952], [13.017, 5.854, 0.312], [2.936, 6.278, 9.215], [13.038, 14.591, 0.234], [11.782, 4.321, 13.523], [7.678, 5.257, 7.37], [14.534, 4.748, 7.781], [3.846, 1.943, 2.343], [12.662, 9.35, 10.637], [12.423, 12.248, 0.844], [3.027, 14.033, 4.766], [10.11, 5.488, 3.431], [3.949, 1.57, 4.848], [12.585, 5.498, 6.417], [5.306, 9.03, 10.791], [8.883, 1.716, 8.041], [8.694, 0.32, 5.991], [10.548, 13.532, 6.662], [10.926, 0.339, 8.601], [10.29, 5.795, 12.152], [2.278, 3.904, 2.646], [6.306, 4.533, 13.579], [12.594, 7.68, 7.685], [3.558, 10.929, 6.744], [3.053, 8.647, 0.3]], "Ge": [[0.367, 4.482, 14.447], [2.789, 3.223, 11.619], [6.196, 13.154, 11.803], [10.05, 9.357, 3.991], [2.442, 8.324, 4.162], [8.956, 5.084, 1.303], [9.352, 13.629, 14.661], [1.637, 10.174, 8.248], [14.695, 12.146, 10.463]], "Te": [[9.412, 3.135, 4.402], [11.203, 0.013, 13.117], [0.183, 3.33, 12.118], [12.632, 1.848, 5.831], [7.535, 7.64, 11.245], [2.87, 2.451, 9.128], [0.208, 2.656, 1.592], [11.151, 4.287, 10.108], [2.213, 11.065, 14.399], [3.124, 13.457, 7.339], [4.619, 7.007, 3.726], [4.315, 13.109, 1.162], [14.117, 11.489, 7.992], [2.141, 0.013, 1.736], [12.455, 4.381, 2.514], [6.615, 4.348, 9.657], [6.983, 9.852, 5.744], [10.371, 10.243, 9.592], [1.694, 2.796, 5.429], [7.44, 0.487, 2.978], [14.674, 9.551, 13.566], [5.477, 13.141, 3.775], [1.154, 8.091, 9.987], [3.624, 14.122, 11.835], [14.122, 12.097, 2.801], [0.467, 14.146, 13.423], [8.869, 7.405, 0.16], [10.485, 13.396, 2.274], [7.271, 0.453, 0.257], [8.928, 11.276, 13.596], [5.103, 9.108, 1.861], [1.099, 7.708, 6.289], [2.825, 5.168, 0.222], [13.475, 6.017, 9.849], [6.036, 11.32, 9.729], [1.009, 8.017, 2.009], [8.266, 7.582, 4.627], [2.429, 10.919, 4.379], [10.092, 7.708, 8.451], [6.719, 13.585, 6.93], [11.849, 9.926, 5.756], [11.625, 8.929, 1.966], [13.539, 2.373, 8.371], [4.831, 7.934, 8.427], [2.461, 11.432, 10.53], [0.026, 0.522, 4.659], [9.487, 13.503, 10.166], [6.18, 11.198, 13.712], [6.261, 4.015, 5.547], [14.371, 14.687, 10.866], [14.159, 6.155, 4.418], [5.581, 1.882, 9.03], [6.469, 4.325, 1.456], [8.49, 11.463, 3.901], [3.463, 5.778, 11.783], [4.232, 1.756, 13.23], [3.812, 5.141, 6.185], [11.797, 8.025, 12.709], [8.512, 3.296, 12.715]]}}, "structure_as_vasp_had_left_it": {"cubic_cell_side_angstrom": 14.74, "positions_angstrom": {"As": [[9.784, 3.732, 7.001], [10.056, 3.131, 0.132], [13.161, 11.185, 12.226], [6.618, 7.029, 13.628], [13.547, 9.637, 3.679], [8.734, 12.119, 7.934], [12.993, 5.885, 0.299], [2.965, 6.328, 9.184], [13.003, 14.608, 0.252], [11.806, 4.279, 13.534], [7.729, 5.202, 7.273], [14.67, 4.776, 7.786], [3.858, 1.948, 2.359], [12.668, 9.352, 10.615], [12.44, 12.255, 0.868], [2.569, 14.118, 4.793], [10.103, 5.445, 3.438], [3.875, 1.464, 4.856], [12.646, 5.417, 6.472], [5.307, 9.074, 10.828], [8.899, 1.674, 8.07], [8.52, 0.308, 6.024], [10.397, 13.497, 6.558], [10.939, 0.245, 8.515], [10.33, 5.702, 12.094], [2.342, 3.97, 2.619], [6.328, 4.524, 13.523], [12.609, 7.6, 7.755], [3.519, 11.09, 6.796], [3.047, 8.649, 0.323]], "Ge": [[0.394, 4.59, 14.398], [2.825, 3.258, 11.617], [6.179, 13.195, 11.872], [10.013, 9.406, 3.994], [2.489, 8.339, 4.209], [8.966, 5.04, 1.297], [9.326, 13.562, 14.645], [1.602, 10.187, 8.236], [14.669, 12.141, 10.493]], "Te": [[9.435, 3.069, 4.404], [11.187, 14.679, 13.105], [0.214, 3.355, 12.101], [12.665, 1.774, 6.009], [7.563, 7.737, 11.286], [2.944, 2.445, 9.136], [0.25, 2.756, 1.54], [11.257, 4.18, 10.093], [2.213, 11.088, 14.452], [2.828, 13.581, 7.359], [4.63, 6.973, 3.717], [4.3, 13.134, 1.195], [14.041, 11.463, 8.037], [2.109, 0.087, 1.665], [12.467, 4.36, 2.513], [6.656, 4.407, 9.6], [6.95, 9.822, 5.747], [10.35, 10.195, 9.585], [1.791, 3.033, 5.409], [7.442, 0.506, 2.939], [14.706, 9.541, 13.566], [5.413, 13.291, 3.777], [1.167, 8.106, 10.012], [3.6, 14.147, 11.848], [14.106, 12.123, 2.859], [0.442, 14.154, 13.436], [8.945, 7.343, 0.101], [10.442, 13.348, 2.271], [7.269, 0.424, 0.206], [8.867, 11.213, 13.566], [5.129, 9.077, 1.864], [1.074, 7.761, 6.301], [2.864, 5.25, 0.164], [13.553, 5.986, 9.871], [6.005, 11.382, 9.771], [1.03, 8.048, 2.062], [8.276, 7.577, 4.632], [2.569, 10.942, 4.36], [10.113, 7.591, 8.546], [6.593, 13.541, 7.035], [11.81, 9.936, 5.775], [11.613, 8.936, 1.988], [13.904, 2.313, 8.369], [4.839, 8.026, 8.433], [2.445, 11.448, 10.547], [0.072, 0.756, 4.437], [9.496, 13.44, 10.136], [6.112, 11.189, 13.738], [6.324, 3.909, 5.453], [14.313, 14.682, 10.883], [14.142, 6.162, 4.434], [5.668, 1.892, 9.098], [6.462, 4.312, 1.407], [8.35, 11.437, 3.824], [3.507, 5.818, 11.756], [4.23, 1.778, 13.254], [3.896, 5.083, 6.211], [11.945, 7.886, 12.67], [8.546, 3.273, 12.694]]}}, "notes_on_the_results": {"why_null": "Values of youngs_modulus_gpa, bulk_modulus_gpa and shear_modulus_gpa that aren't known to be sound are left out."}, "run_times": ["melt and quench on a learned NEP in LAMMPS, and an anneal on PET-MAD-S 1.6, 6 runs (98 to 102 atoms): 755 to 1,048 s each on 4 vCPUs (AMD EPYC, Intel Xeon).", "r²SCAN+rVV10 relaxation in our DFT code, 6 runs (98 to 102 atoms): 79 to 406 s each on 8 vCPUs (AMD EPYC, Intel Xeon).", "r²SCAN optical spectrum and HSE06 levels in our DFT code, 6 runs (98 to 102 atoms): 111 to 208 s each on 16 vCPUs (AMD EPYC, Intel Xeon)."]}